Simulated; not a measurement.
{"subject": "Diffusion of Ge in place of Si, with one Si vacancy, along the Σ5 (310)[001] symmetric tilt boundary of CoSi2 (fluorite)", "series": ["Vacancies, alone or with a guest, diffusing along the Σ5 (310)[001] symmetric tilt boundary of CoSi2 (fluorite), in which the moving element changes", "Diffusion of Ge in place of Si, with one Si vacancy, along grain boundaries of CoSi2 (fluorite), in which the boundary changes"], "method": "Plane-wave PAW r²SCAN, at a cutoff of 510 eV, with no spin–orbit coupling, zero-point energy, tunnelling or entropy. The periodic cell has 174 sites and one defect, 8.4 Å from its images. Its size is fixed, as are the atoms at its second boundary, 12.4 Å away. The perfect crystal's cell has 96 sites, and meshes that are about as dense. The perfect crystal's lowest form was also relaxed in r²SCAN in a cell of 324 sites. That changes its lowest energy by -0.10 eV in r²SCAN, and the segregation energies count from there. PBEsol and RPBE take r²SCAN's change. The perfect crystal's barriers are still the smaller cell's. A learned potential proposed the defect's forms and the hops between them, some of several atoms at once, within about 4.5 Å of the boundary. An optimiser of ours then relaxed on r²SCAN's forces the forms that might be lowest, and the forms and saddles of the lowest routes, aiming at 0.03 eV/Å, on 4 k-points and with a Gaussian smearing of 0.25 eV. Those runs had no spin. It passed by those of the host's hops that the potential, corrected by the case's DFT results, put about 0.3 eV or more under their route's top. For some lesser hop it found only a path that stays under the route's top, and no saddle. Hops in which atoms pass from site to site in a ring round the cell, or that take an antisite about half its width from the rest of the defect, were left out. Each relaxed hop was traced from end to end, in steps that move no atom by more than about 1 Å, so a short one may have no points but its ends and its top. No frequencies were calculated. Each energy is a single point on 26 k-points, with a search for lower electronic states, extrapolated from a smearing of 0.15 eV. There the program solves a few k-points and interpolates to the rest, and the search's trials take a coarser mesh. The other methods are such single points on r²SCAN's deciding structures, on 26 k-points, scaled to their own volume of CoSi2: PBEsol (390 eV, lengths × 0.9993) and RPBE (390 eV, lengths × 1.0144). Lengths, charges and moments are r²SCAN's. A route is a chain of hops that carries Ge on without end, at least partly along the named direction, and its migration barrier is its highest point over that defect's lowest form. A guest and its vacancy or extra atom travel together, within about half the cell's width, so routes on which they part are left out. Of the host's atoms only Si was sent from site to site, so forms and routes with antisites weren't sought, though any that turned up count. They could raise or lower the barrier. Each migration barrier counts from the lowest state in its own cell, so where the boundary binds the mover it can have a higher one than the crystal and still carry more.", "known_errors": "In random cases without a gap, a second search, twice as hard and on another potential, changed the easiest direction's value by 0.03 eV on average (2% of the mean value), and by over 0.1 eV in 4 of 32, and the other direction's by 0.02 eV on average (1% of the mean value), and by over 0.1 eV in 3 of 32. In tests, mostly of metals' grain boundaries, a new search in a cell of about twice the area changed the easiest direction's value by 0.15 eV on average (8% of the mean value), and by over 0.1 eV in 7 of 12, and the other direction's by 0.13 eV on average (6% of the mean value), and by over 0.1 eV in 3 of 11. One ordered boundary or interface at 0 K isn't a real one, which is more disordered and has many routes. ", "lab_check": "Too few measurements could be compared to pass or fail our migration barriers in conducting compounds. The mean error of r²SCAN was 1.56 eV for 3 loosely measured activation energies of guests in films of TiN (205% of their size, with all of ours too high). Such measurements disagree widely, and a film may have open gaps between its grains.", "clean_boundary": {"method": "r²SCAN", "crystal": "fluorite", "sigma": 5, "disorientation_deg": 36.87, "energy_J_m2": 1.29, "excess_volume_A": 0.22, "roomiest_hole_radius_A": 2.49, "roomiest_hole_radius_in_the_bulk_A": 2.3, "repeat_in_coincidence_cells": 2, "found_by": "A search of 6,984 trials on interatomic potentials, ranked by the learned PET-MAD, varied the grains' slide, the boundary's number of atoms and its repeat, at the crystal's composition. r²SCAN relaxed the lowest candidates, and this is the lowest of those that ended soundly, or the simplest that ties with it. Another form lies within 3% of its energy."}, "doubts": ["At the boundary a lone Si vacancy's lowest form has antisites in r²SCAN. Those weren't sought systematically beside the guest, so the pair may be only metastable, and its values don't compare with that vacancy's."], "in_the_perfect_crystal": [{"defect": "Ge in place of Si, with one Si vacancy", "searched": {"PET-MAD": {"starts": 105, "forms": 13, "paths": 27}, "r²SCAN": {"forms": 4, "paths": 2}}, "forms": [{"form": "A", "Ge": {"neighbours_A": {"Co": [2.32, 2.32, 2.35, 2.35], "Si": [2.67, 2.67, 2.68, 2.68, 2.68]}, "next_atom_beyond_those_A": 3.71, "Voronoi_volume_A3": 14.6, "from_the_nearest_Si_site_A": 0.01, "Bader_charge_e": 0.15}, "emptiest_Si_site_before_it_was_emptied": {"neighbours_A": {"Co": [2.3, 2.3, 2.3, 2.3], "Si": [2.66, 2.66, 2.66, 2.66, 2.66, 2.66]}, "next_atom_beyond_those_A": 3.76, "Voronoi_volume_A3": 13.5}, "nearest_atom_to_that_site_now_A": 2.15, "Ge_to_that_A": 2.65, "over_the_lowest_form_eV": {"r²SCAN": 0.0}}, {"form": "B", "Ge": {"neighbours_A": {"Co": [2.35, 2.35, 2.35, 2.41], "Si": [2.63, 2.63, 2.64, 2.74, 2.74, 2.74]}, "next_atom_beyond_those_A": 3.68, "Voronoi_volume_A3": 14.2, "from_the_nearest_Si_site_A": 0.11, "Bader_charge_e": 0.2}, "emptiest_Si_site_before_it_was_emptied": {"neighbours_A": {"Co": [2.3, 2.3, 2.3, 2.3], "Si": [2.66, 2.66, 2.66, 2.66, 2.66, 2.66]}, "next_atom_beyond_those_A": 3.76, "Voronoi_volume_A3": 13.5}, "nearest_atom_to_that_site_now_A": 2.08, "Ge_to_that_A": 4.49, "over_the_lowest_form_eV": {"r²SCAN": 0.09}}, {"form": "C", "Ge": {"neighbours_A": {"Co": [2.34, 2.34, 2.34, 2.37], "Si": [2.64, 2.67, 2.67, 2.69, 2.7, 2.71]}, "next_atom_beyond_those_A": 3.72, "Voronoi_volume_A3": 14.0, "from_the_nearest_Si_site_A": 0.03, "Bader_charge_e": 0.19}, "emptiest_Si_site_before_it_was_emptied": {"neighbours_A": {"Co": [2.3, 2.3, 2.3, 2.3], "Si": [2.66, 2.66, 2.66, 2.66, 2.66, 2.66]}, "next_atom_beyond_those_A": 3.76, "Voronoi_volume_A3": 13.5}, "nearest_atom_to_that_site_now_A": 2.12, "Ge_to_that_A": 3.73, "over_the_lowest_form_eV": {"r²SCAN": 0.09}}], "main_hops": [{"hop": 1, "between_forms": ["A", "A"], "atoms_that_move_A": [["Ge", 2.64]], "Ge_at_the_top": {"neighbours_A": {"Co": [2.13, 2.13]}, "next_atom_beyond_those_A": 3.02, "Voronoi_volume_A3": 16.9, "Bader_charge_e": 0.36}, "top_over_its_two_ends_eV": {"r²SCAN": [1.52, 1.52]}, "top_over_the_lowest_form_eV": {"r²SCAN": 1.52}}, {"hop": 2, "between_forms": ["A", "C"], "atoms_that_move_A": [["Si", 2.74]], "Si_at_the_top": {"neighbours_A": {"Co": [2.11, 2.11]}, "next_atom_beyond_those_A": 2.71, "Voronoi_volume_A3": 15.8, "Bader_charge_e": 0.84}, "top_over_its_two_ends_eV": {"r²SCAN": [1.89, 1.8]}, "top_over_the_lowest_form_eV": {"r²SCAN": 1.89}}], "lowest_route_in_any_direction": {"hops_in_a_repeat": 6, "repeat_A": 3.76, "highest_hop": 2, "migration_barrier_eV": {"r²SCAN": 1.89, "PBEsol": 1.7, "RPBE": 1.61}}}], "at_the_boundary": [{"defect": "Ge in place of Si, with one Si vacancy", "searched": {"PET-MAD": {"starts": 694, "forms": 391, "paths": 740}, "r²SCAN": {"forms": 76, "paths": 46, "further_tops_looked_at": 33}}, "forms": [{"form": "A", "Ge": {"height_A": 0.15, "neighbours_A": {"Co": [2.41, 2.48, 2.51, 2.53, 2.55], "Si": [2.62, 2.63, 2.65, 2.92]}, "next_atom_beyond_those_A": 3.33, "Voronoi_volume_A3": 15.5, "from_the_nearest_Si_site_A": 0.17, "Bader_charge_e": 0.0}, "emptiest_Si_site_before_it_was_emptied": {"height_A": 0.02, "neighbours_A": {"Co": [2.24, 2.26, 2.27], "Si": [2.42, 2.46, 2.46, 2.66]}, "next_atom_beyond_those_A": 2.93, "Voronoi_volume_A3": 13.5}, "nearest_atom_to_that_site_now_A": 2.2, "Ge_to_that_A": 2.5, "over_the_lowest_form_eV": {"r²SCAN": 0.0}}, {"form": "B", "Ge": {"height_A": 0.2, "neighbours_A": {"Co": [2.42, 2.47, 2.51, 2.54, 2.57], "Si": [2.6, 2.62, 2.65, 2.89]}, "next_atom_beyond_those_A": 3.39, "Voronoi_volume_A3": 15.4, "from_the_nearest_Si_site_A": 0.12, "Bader_charge_e": 0.0}, "emptiest_Si_site_before_it_was_emptied": {"height_A": 0.02, "neighbours_A": {"Co": [2.24, 2.26, 2.27], "Si": [2.42, 2.46, 2.46, 2.66]}, "next_atom_beyond_those_A": 2.93, "Voronoi_volume_A3": 13.5}, "nearest_atom_to_that_site_now_A": 2.21, "Ge_to_that_A": 2.55, "over_the_lowest_form_eV": {"r²SCAN": 0.01}}, {"form": "C", "Ge": {"height_A": 1.8, "neighbours_A": {"Co": [2.34, 2.41, 2.42, 2.44], "Si": [2.59, 2.6, 2.66, 2.67, 2.86]}, "next_atom_beyond_those_A": 3.68, "Voronoi_volume_A3": 15.6, "from_the_nearest_Si_site_A": 0.19, "Bader_charge_e": 0.13}, "emptiest_Si_site_before_it_was_emptied": {"height_A": 0.02, "neighbours_A": {"Co": [2.24, 2.26, 2.27], "Si": [2.42, 2.46, 2.46, 2.66]}, "next_atom_beyond_those_A": 2.93, "Voronoi_volume_A3": 13.5}, "nearest_atom_to_that_site_now_A": 2.24, "Ge_to_that_A": 2.28, "over_the_lowest_form_eV": {"r²SCAN": 0.25}}, {"form": "D", "Ge": {"height_A": 1.13, "neighbours_A": {"Co": [2.31, 2.33, 2.57, 2.58], "Si": [2.4, 2.69, 2.69, 2.78]}, "next_atom_beyond_those_A": 3.36, "Voronoi_volume_A3": 15.9, "from_the_nearest_Si_site_A": 0.05, "Bader_charge_e": 0.0}, "emptiest_Si_site_before_it_was_emptied": {"height_A": 1.97, "neighbours_A": {"Co": [2.28, 2.29, 2.46, 2.53], "Si": [2.43, 2.59, 2.63, 2.64, 2.69, 2.77]}, "next_atom_beyond_those_A": 3.72, "Voronoi_volume_A3": 13.7}, "nearest_atom_to_that_site_now_A": 2.12, "Ge_to_that_A": 2.73, "over_the_lowest_form_eV": {"r²SCAN": 1.4}}, {"form": "E", "Ge": {"height_A": 0.01, "neighbours_A": {"Co": [2.29, 2.31, 2.35], "Si": [2.47, 2.49, 2.51, 2.76]}, "next_atom_beyond_those_A": 2.92, "Voronoi_volume_A3": 14.1, "from_the_nearest_Si_site_A": 0.09, "Bader_charge_e": -0.01}, "emptiest_Si_site_before_it_was_emptied": {"height_A": 1.97, "neighbours_A": {"Co": [2.28, 2.29, 2.46, 2.53], "Si": [2.43, 2.59, 2.63, 2.64, 2.69, 2.77]}, "next_atom_beyond_those_A": 3.72, "Voronoi_volume_A3": 13.7}, "nearest_atom_to_that_site_now_A": 2.11, "Ge_to_that_A": 4.07, "over_the_lowest_form_eV": {"r²SCAN": 1.6}}, {"form": "F", "Ge": {"height_A": 1.89, "neighbours_A": {"Co": [2.28, 2.33, 2.39], "Si": [2.57, 2.63, 2.72, 2.8, 2.88, 2.97]}, "next_atom_beyond_those_A": 3.47, "Voronoi_volume_A3": 16.3, "from_the_nearest_Si_site_A": 0.33, "Bader_charge_e": 0.16, "moment_muB": 0.01}, "emptiest_Si_site_before_it_was_emptied": {"height_A": 1.17, "neighbours_A": {"Co": [2.21, 2.3, 2.38], "Si": [2.41, 2.56, 2.59, 2.6, 2.67, 2.79]}, "next_atom_beyond_those_A": 3.48, "Voronoi_volume_A3": 13.8}, "nearest_atom_to_that_site_now_A": 2.18, "Ge_to_that_A": 3.59, "host_atoms_well_off_their_sites": 2, "over_the_lowest_form_eV": {"r²SCAN": 1.87}}, {"form": "G", "Ge": {"height_A": 1.89, "neighbours_A": {"Co": [2.31, 2.37, 2.5, 2.67], "Si": [2.45, 2.63, 2.64, 2.75, 2.78]}, "next_atom_beyond_those_A": 3.65, "Voronoi_volume_A3": 15.9, "from_the_nearest_Si_site_A": 0.13, "Bader_charge_e": 0.08}, "emptiest_Si_site_before_it_was_emptied": {"height_A": 1.15, "neighbours_A": {"Co": [2.25, 2.28, 2.49, 2.52], "Si": [2.38, 2.63, 2.64, 2.77, 2.79]}, "next_atom_beyond_those_A": 3.4, "Voronoi_volume_A3": 14.2}, "nearest_atom_to_that_site_now_A": 2.11, "Ge_to_that_A": 2.65, "over_the_lowest_form_eV": {"r²SCAN": 2.01}}], "main_hops": [{"hop": 1, "between_forms": ["C", "one that isn't listed"], "atoms_that_move_A": [["Si", 2.55], ["Ge", 2.26]], "Ge_at_the_top": {"height_A": 0.33, "neighbours_A": {"Co": [2.17, 2.22, 2.32], "Si": [2.53, 2.57]}, "next_atom_beyond_those_A": 2.92, "Voronoi_volume_A3": 16.7, "Bader_charge_e": 0.19}, "top_over_the_lowest_form_eV": {"r²SCAN": 2.28}}, {"hop": 2, "between_forms": ["C", "E"], "atoms_that_move_A": [["Si", 2.51], ["Ge", 2.31]], "Ge_at_the_top": {"height_A": 0.2, "neighbours_A": {"Co": [2.27, 2.29, 2.4], "Si": [2.54, 2.57]}, "next_atom_beyond_those_A": 2.88, "Voronoi_volume_A3": 15.5, "Bader_charge_e": 0.16}, "top_over_its_two_ends_eV": {"r²SCAN": [2.14, 0.79]}, "top_over_the_lowest_form_eV": {"r²SCAN": 2.39}}, {"hop": 3, "between_forms": ["G", "D"], "atoms_that_move_A": [["Ge", 2.61]], "Ge_at_the_top": {"height_A": 1.63, "neighbours_A": {"Co": [2.17, 2.22]}, "next_atom_beyond_those_A": 2.6, "Voronoi_volume_A3": 17.3, "Bader_charge_e": 0.24}, "top_over_its_two_ends_eV": {"r²SCAN": [0.47, 1.08]}, "top_over_the_lowest_form_eV": {"r²SCAN": 2.48}}, {"hop": 4, "between_forms": ["one that isn't listed", "one that isn't listed"], "atoms_that_move_A": [["Si", 3.33]], "Si_at_the_top": {"height_A": 0.64, "neighbours_A": {"Co": [2.14, 2.33], "Si": [2.33]}, "next_atom_beyond_those_A": 2.59, "Voronoi_volume_A3": 15.9, "Bader_charge_e": 0.28}, "top_over_the_lowest_form_eV": {"r²SCAN": 2.61}}, {"hop": 5, "between_forms": ["F", "G"], "atoms_that_move_A": [["Si", 2.3], ["Co", 0.89]], "Si_at_the_top": {"height_A": 1.09, "neighbours_A": {"Co": [2.19, 2.39], "Si": [2.38, 2.43]}, "next_atom_beyond_those_A": 2.68, "Voronoi_volume_A3": 16.2, "Bader_charge_e": 0.27, "moment_muB": -0.02}, "top_over_its_two_ends_eV": {"r²SCAN": [0.75, 0.61]}, "top_over_the_lowest_form_eV": {"r²SCAN": 2.62}}], "lowest_route_along_[001]": {"hops_in_a_repeat": 24, "repeat_A": {"[001]": 10.63, "[1-30]": 0.0}, "highest_hop": 2, "migration_barrier_eV": {"r²SCAN": 2.39, "PBEsol": 1.96, "RPBE": 1.95}}, "lowest_route_along_[1-30]": {"hops_in_a_repeat": 40, "repeat_A": {"[001]": 0.0, "[1-30]": 8.4}, "highest_hop": 5, "migration_barrier_eV": {"r²SCAN": 2.62, "PBEsol": 2.35, "RPBE": 2.2}}}], "result": {"in the perfect crystal": {"migration_barrier_eV": {"r²SCAN": 1.89, "PBEsol": 1.7, "RPBE": 1.61}}, "along [001]": {"migration_barrier_eV": {"r²SCAN": 2.39, "PBEsol": 1.96, "RPBE": 1.95}}, "along [1-30]": {"migration_barrier_eV": {"r²SCAN": 2.62, "PBEsol": 2.35, "RPBE": 2.2}}, "segregation_energy_eV_negative_if_bound": {"r²SCAN": -1.93, "PBEsol": -1.77, "RPBE": -1.6}, "easiest_top_over_the_lowest_state_in_the_perfect_crystal_eV": {"r²SCAN": 0.46, "PBEsol": 0.19, "RPBE": 0.35}, "easiest_direction_less_the_perfect_crystal_eV": {"r²SCAN": 0.5, "PBEsol": 0.26, "RPBE": 0.33}, "agreement": "The methods agree on the sign. In r²SCAN, PBEsol and RPBE the migration barrier is higher along the boundary. They span 0.24 eV, or 48% of the largest.", "with_the_segregation_energy_counted": {"about": "That difference plus the segregation energy is the change in the activation energy of the flux that this defect carries, while it's dilute and in equilibrium with the perfect crystal. A strongly bound one soon fills its sites, and then gains less. Another defect may carry more.", "easiest_direction_less_the_perfect_crystal_eV": {"r²SCAN": -1.43, "PBEsol": -1.52, "RPBE": -1.26}, "agreement": "The methods agree on the sign. In r²SCAN, PBEsol and RPBE that flux has a lower activation energy along the boundary. They span 0.26 eV, or 17% of the largest."}, "log10_rates": {"about": "The common logarithm of (kT/h) exp(−E/kT), per second, with that migration barrier as E. The prefactor is assumed, and entropies and correlation are left out, so it may be off by a few powers of ten. It's for a defect that is already there.", "at_100_C": {"easiest direction": {"r²SCAN": -19.4, "PBEsol": -13.6, "RPBE": -13.4, "spread": 6.0}, "perfect crystal": {"r²SCAN": -12.6, "PBEsol": -10.1, "RPBE": -8.9, "spread": 3.7}}, "at_400_C": {"easiest direction": {"r²SCAN": -4.7, "PBEsol": -1.5, "RPBE": -1.5, "spread": 3.2}, "perfect crystal": {"r²SCAN": -1.0, "PBEsol": 0.4, "RPBE": 1.1, "spread": 2.1}}}}, "structures": {"of": "Ge in place of Si, with one Si vacancy, at the boundary, relaxed in r²SCAN", "cell_A": [[10.6311, 0.0, 0.0], [0.0, 8.4046, 0.0], [0.0, 0.0, 24.8159]], "boundary_at_z_A": 12.41, "symbols": "Co Co Co Co Co Co Co Co Co Co Si Si Si Si Si Si Si Si Si Si Si Si Si Si Si Si Si Si Si Si Co Co Co Co Co Co Co Co Co Co Co Co Co Co Co Co Co Co Co Co Co Co Co Co Co Co Co Co Co Co Co Co Co Co Co Co Co Co Co Co Co Co Co Co Co Co Co Co Si Si Si Si Si Si Si Si Si Si Si Si Si Si Si Si Si Si Si Si Si Si Si Si Si Si Si Si Si Si Si Si Si Si Si Si Si Si Si Si Si Si Si Si Si Si Si Si Si Si Si Si Si Si Si Si Si Si Si Si Si Si Si Si Si Si Si Si Si Si Si Si Si Si Si Si Si Si Si Si Si Si Si Si Si Si Si Si Si Si Si Si Si Si Ge", "lowest_form_A": [[2.72, 0.79, 0.03], [8.02, 0.85, 0.06], [5.47, 6.51, 1.22], [7.83, 4.4, 1.83], [2.63, 4.32, 1.97], [8.08, 4.06, 22.85], [5.45, 6.57, 23.54], [0.08, 6.29, 23.7], [10.61, 3.74, 24.37], [4.04, 4.79, 24.64], [3.66, 7.07, 0.01], [0.06, 6.96, 0.96], [9.3, 2.71, 1.14], [1.3, 2.67, 1.15], [3.94, 2.69, 1.15], [6.72, 2.5, 1.17], [1.42, 0.26, 1.95], [9.24, 0.24, 1.96], [4.04, 0.05, 1.97], [6.64, 0.03, 1.98], [1.36, 8.12, 22.98], [9.35, 8.11, 22.99], [9.25, 2.19, 23.51], [1.4, 2.17, 23.52], [6.73, 2.35, 23.58], [3.94, 2.54, 23.59], [6.38, 4.64, 24.62], [8.87, 5.31, 24.75], [1.8, 5.15, 24.79], [7.25, 7.15, 24.79], [5.31, 1.78, 2.72], [10.61, 1.85, 2.81], [2.66, 7.72, 3.64], [8.0, 7.73, 3.67], [10.6, 5.2, 4.44], [5.3, 5.15, 4.57], [7.94, 2.66, 5.32], [2.67, 2.64, 5.35], [10.62, 0.13, 6.2], [5.3, 0.14, 6.21], [2.64, 6.02, 7.03], [7.97, 6.05, 7.02], [0.0, 3.52, 7.79], [5.31, 3.5, 7.95], [2.6, 0.93, 8.75], [7.97, 0.98, 8.78], [-0.0, 6.95, 9.63], [5.3, 6.78, 9.62], [8.16, 4.41, 10.36], [2.52, 4.33, 10.43], [5.27, 1.83, 11.09], [10.63, 2.15, 11.3], [-0.04, 4.84, 11.75], [6.64, 3.59, 12.25], [7.87, 7.65, 12.45], [2.72, 7.56, 12.44], [5.2, 1.75, 13.6], [2.7, 4.02, 14.26], [8.03, 4.09, 14.36], [5.31, 6.6, 15.15], [0.02, 6.6, 15.17], [7.96, 0.72, 16.01], [2.64, 0.7, 16.07], [0.02, 3.23, 16.86], [5.32, 3.26, 16.93], [2.68, 5.76, 17.72], [7.98, 5.78, 17.74], [0.01, 8.27, 18.56], [5.33, 8.27, 18.6], [7.97, 2.39, 19.42], [2.66, 2.37, 19.42], [10.62, 4.88, 20.21], [5.32, 4.9, 20.32], [8.03, 7.48, 21.15], [2.67, 7.45, 21.16], [10.63, 1.37, 21.96], [5.32, 1.63, 22.03], [2.46, 4.04, 22.77], [9.26, 6.0, 2.78], [1.36, 6.0, 2.82], [3.98, 5.97, 2.88], [6.67, 6.0, 3.01], [9.23, 3.53, 3.62], [6.61, 3.48, 3.66], [1.34, 3.51, 3.66], [3.98, 3.47, 3.67], [1.31, 0.98, 4.5], [4.0, 0.98, 4.5], [6.62, 0.97, 4.51], [9.31, 1.0, 4.52], [1.32, 6.86, 5.33], [3.97, 6.86, 5.36], [9.3, 6.87, 5.35], [6.63, 6.88, 5.37], [1.33, 4.36, 6.13], [9.28, 4.36, 6.14], [3.97, 4.32, 6.23], [6.64, 4.33, 6.24], [9.27, 1.82, 7.02], [1.33, 1.81, 7.02], [3.96, 1.81, 7.07], [6.64, 1.82, 7.06], [1.31, 7.7, 7.87], [9.29, 7.73, 7.88], [3.98, 7.69, 7.92], [6.62, 7.7, 7.9], [9.35, 5.23, 8.64], [1.29, 5.21, 8.68], [6.69, 5.17, 8.7], [3.92, 5.15, 8.72], [9.32, 2.69, 9.47], [3.88, 2.66, 9.52], [1.3, 2.66, 9.47], [6.7, 2.77, 9.67], [3.93, 0.14, 10.51], [6.57, 0.09, 10.36], [9.29, 0.32, 10.57], [1.33, 0.31, 10.61], [1.5, 6.28, 11.1], [9.08, 6.33, 11.1], [3.94, 6.02, 11.18], [6.65, 5.87, 11.19], [1.56, 3.38, 12.44], [8.9, 3.33, 12.36], [7.03, 1.34, 12.4], [10.64, 1.43, 13.35], [1.3, 5.75, 13.51], [9.33, 5.77, 13.52], [6.69, 5.72, 13.57], [3.91, 5.89, 13.61], [9.19, 8.19, 14.33], [1.45, 8.2, 14.33], [6.56, 8.35, 14.37], [3.99, 8.38, 14.33], [1.36, 2.4, 15.2], [9.29, 2.42, 15.21], [6.62, 2.46, 15.21], [3.96, 2.41, 15.35], [1.36, 4.9, 16.02], [3.99, 4.92, 16.05], [9.3, 4.92, 16.05], [6.66, 4.93, 16.07], [9.31, 7.44, 16.87], [6.63, 7.44, 16.88], [4.01, 7.44, 16.89], [1.32, 7.42, 16.89], [9.3, 1.55, 17.71], [6.65, 1.56, 17.73], [1.33, 1.55, 17.74], [4.0, 1.55, 17.75], [9.3, 4.06, 18.53], [1.35, 4.06, 18.55], [6.65, 4.1, 18.6], [3.99, 4.08, 18.61], [1.34, 6.59, 19.42], [9.31, 6.6, 19.42], [6.66, 6.6, 19.46], [3.99, 6.59, 19.45], [9.3, 0.71, 20.21], [1.35, 0.68, 20.24], [6.64, 0.72, 20.27], [4.01, 0.72, 20.29], [1.28, 3.16, 21.06], [9.33, 3.18, 21.08], [3.93, 3.25, 21.1], [6.69, 3.25, 21.11], [1.32, 5.75, 21.84], [6.73, 5.72, 21.89], [9.33, 5.73, 21.91], [3.96, 5.67, 22.05], [6.66, 8.32, 22.75], [4.03, 8.32, 22.78], [4.16, 3.63, 12.26]], "top_of_the_easiest_route_A": [[2.72, 0.79, 0.03], [8.02, 0.85, 0.06], [5.47, 6.51, 1.22], [7.83, 4.4, 1.83], [2.63, 4.32, 1.97], [8.08, 4.06, 22.85], [5.45, 6.57, 23.54], [0.08, 6.29, 23.7], [10.61, 3.74, 24.37], [4.04, 4.79, 24.64], [3.66, 7.07, 0.01], [0.06, 6.96, 0.96], [9.3, 2.71, 1.14], [1.3, 2.67, 1.15], [3.94, 2.69, 1.15], [6.72, 2.5, 1.17], [1.42, 0.26, 1.95], [9.24, 0.24, 1.96], [4.04, 0.05, 1.97], [6.64, 0.03, 1.98], [1.36, 8.12, 22.98], [9.35, 8.11, 22.99], [9.25, 2.19, 23.51], [1.4, 2.17, 23.52], [6.73, 2.35, 23.58], [3.94, 2.54, 23.59], [6.38, 4.64, 24.62], [8.87, 5.31, 24.75], [1.8, 5.15, 24.79], [7.25, 7.15, 24.79], [5.32, 1.78, 2.72], [10.6, 1.85, 2.8], [2.65, 7.72, 3.63], [8.0, 7.73, 3.67], [10.6, 5.19, 4.44], [5.3, 5.15, 4.56], [7.94, 2.67, 5.32], [2.67, 2.65, 5.34], [10.62, 0.14, 6.17], [5.3, 0.15, 6.2], [2.66, 6.02, 7.02], [7.95, 6.04, 7.02], [0.01, 3.53, 7.8], [5.32, 3.51, 7.95], [2.6, 0.94, 8.74], [7.94, 0.99, 8.78], [-0.01, 7.04, 9.49], [5.3, 6.8, 9.64], [8.18, 4.35, 10.37], [2.55, 4.3, 10.45], [5.17, 1.86, 11.19], [10.58, 2.11, 11.29], [-0.01, 4.63, 11.98], [6.6, 3.64, 12.21], [7.96, 7.61, 12.31], [2.51, 7.49, 12.35], [5.16, 2.16, 13.64], [2.82, 4.09, 14.27], [8.02, 4.09, 14.36], [5.38, 6.62, 15.18], [0.0, 6.59, 15.18], [7.83, 0.67, 16.01], [2.72, 0.72, 16.07], [0.02, 3.17, 16.79], [5.33, 3.33, 17.02], [2.67, 5.75, 17.73], [8.0, 5.74, 17.77], [0.01, 8.28, 18.5], [5.32, 8.26, 18.65], [7.99, 2.37, 19.41], [2.65, 2.37, 19.42], [10.62, 4.87, 20.2], [5.32, 4.9, 20.35], [8.05, 7.48, 21.16], [2.65, 7.44, 21.17], [10.63, 1.36, 21.95], [5.32, 1.63, 22.04], [2.45, 4.04, 22.77], [9.26, 6.0, 2.78], [1.36, 5.99, 2.82], [3.98, 5.97, 2.88], [6.68, 6.0, 3.0], [9.23, 3.53, 3.62], [6.61, 3.48, 3.65], [1.34, 3.51, 3.66], [3.98, 3.47, 3.66], [1.31, 0.99, 4.49], [4.0, 0.98, 4.49], [6.62, 0.98, 4.5], [9.3, 1.01, 4.5], [1.32, 6.86, 5.32], [3.98, 6.86, 5.34], [9.3, 6.87, 5.35], [6.63, 6.88, 5.37], [1.33, 4.36, 6.12], [9.28, 4.36, 6.14], [3.98, 4.31, 6.22], [6.63, 4.33, 6.23], [9.27, 1.83, 7.02], [1.32, 1.82, 7.0], [3.97, 1.82, 7.06], [6.64, 1.83, 7.06], [1.34, 7.71, 7.8], [9.24, 7.75, 7.84], [3.99, 7.69, 7.88], [6.61, 7.7, 7.92], [9.34, 5.24, 8.64], [1.3, 5.22, 8.67], [6.7, 5.17, 8.72], [3.93, 5.16, 8.72], [9.32, 2.66, 9.45], [3.9, 2.67, 9.51], [1.3, 2.66, 9.49], [6.65, 2.75, 9.71], [3.94, 0.11, 10.38], [6.6, 0.11, 10.43], [9.29, 0.27, 10.55], [1.26, 0.26, 10.54], [1.31, 6.15, 11.04], [9.25, 6.21, 11.06], [3.87, 6.07, 11.17], [6.7, 5.89, 11.18], [4.25, 3.89, 12.24], [1.74, 3.16, 12.42], [8.81, 3.21, 12.37], [6.94, 1.29, 12.58], [10.59, 1.41, 13.36], [1.31, 5.72, 13.52], [9.32, 5.77, 13.52], [6.72, 5.74, 13.56], [3.88, 6.06, 13.62], [9.11, 8.16, 14.31], [1.47, 8.16, 14.34], [5.25, 8.69, 14.68], [1.41, 2.41, 15.14], [9.23, 2.36, 15.18], [6.66, 2.53, 15.32], [3.94, 2.51, 15.46], [1.38, 4.89, 16.01], [4.03, 4.98, 16.08], [9.31, 4.9, 16.06], [6.68, 4.95, 16.09], [9.28, 7.43, 16.85], [6.64, 7.4, 16.99], [4.01, 7.44, 16.94], [1.36, 7.42, 16.85], [9.26, 1.52, 17.66], [6.61, 1.56, 17.77], [1.36, 1.53, 17.71], [4.03, 1.56, 17.8], [9.33, 4.02, 18.52], [1.33, 4.04, 18.52], [6.68, 4.1, 18.66], [3.97, 4.09, 18.66], [1.33, 6.59, 19.41], [9.33, 6.6, 19.42], [6.68, 6.59, 19.48], [3.98, 6.58, 19.48], [9.32, 0.7, 20.19], [1.34, 0.67, 20.22], [6.65, 0.72, 20.3], [4.0, 0.72, 20.32], [1.28, 3.15, 21.06], [9.33, 3.17, 21.08], [3.92, 3.24, 21.11], [6.7, 3.24, 21.12], [1.31, 5.74, 21.84], [6.75, 5.72, 21.91], [9.34, 5.72, 21.91], [3.95, 5.67, 22.06], [6.66, 8.32, 22.75], [4.02, 8.32, 22.78], [3.37, 9.58, 12.61]]}, "run_times": ["search for forms and paths on the learned potential PET-MAD (173 atoms): 14,792 s on 16 vCPUs (AMD EPYC 9755).", "r²SCAN relaxations of forms, paths and saddles in the DFT code, 22 runs (173 atoms): 12 to 308 s each on one H100.", "force constants on the learned potential PET-MAD, from which DFT's optimiser starts, 20 runs (173 atoms): 87 to 885 s each on 8 vCPUs (AMD EPYC 9755).", "search for forms and paths on the learned potential PET-MAD, 9 runs (95 to 173 atoms): 1 to 3,236 s each on 8 vCPUs (AMD EPYC 9755).", "r²SCAN single point, with a search for lower electronic states, in the DFT code, 14 runs (173 to 324 atoms): 46 to 86 s each on one H100.", "PBEsol stresses of the perfect crystal, for its lattice, in the DFT code (3 atoms): 6 s on 16 vCPUs (AMD EPYC).", "PBEsol single point, with a search for lower electronic states, in the DFT code, 5 runs (173 atoms): 21 to 29 s each on one H100.", "RPBE stresses of the perfect crystal, for its lattice, in the DFT code (3 atoms): 6 s on 16 vCPUs (AMD EPYC).", "RPBE single point, with a search for lower electronic states, in the DFT code, 5 runs (173 atoms): 21 to 26 s each on one H100.", "r²SCAN single point, with a search for lower electronic states, in the DFT code (174 atoms): 42 s on one H200.", "PBEsol single point, with a search for lower electronic states, in the DFT code (174 atoms): 25 s on one H200.", "RPBE single point, with a search for lower electronic states, in the DFT code (174 atoms): 19 s on one H200.", "r²SCAN relaxations of forms, paths and saddles in the DFT code, 5 runs (95 atoms): 268 to 767 s each on 8 vCPUs (AMD EPYC 9755).", "r²SCAN single point, with a search for lower electronic states, in the DFT code, 7 runs (95 to 96 atoms): 340 to 887 s each on 8 vCPUs (AMD EPYC, AMD EPYC 9755).", "PBEsol single point, with a search for lower electronic states, in the DFT code, 3 runs (95 to 96 atoms): 149 to 331 s each on 8 vCPUs (AMD EPYC, AMD EPYC 9755).", "RPBE single point, with a search for lower electronic states, in the DFT code, 3 runs (95 to 96 atoms): 137 to 326 s each on 8 vCPUs (AMD EPYC, AMD EPYC 9755).", "r²SCAN relaxation (95 atoms): 86 s on 8 vCPUs (AMD EPYC 9755).", "r²SCAN relaxation (323 atoms): 499 s on 16 vCPUs (AMD EPYC 9755)."]}